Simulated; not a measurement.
{"material": "amorphous SiO₂/largely crystalline HfO₂ with an oxide layer of 50% In and 50% Li", "family": "dipole layers between amorphous silica and largely crystalline hafnia", "design": {"dopant": "Li", "codopant": "In", "share": 50}, "added_cations_1e14_per_cm2": {"In": 3.63, "Li": 3.63}, "method": "Learned potentials made this structure. NEP89 quenched the two films, and PET-MAD relaxed them, and then, with every mass set to 25 u, melted the middle of the stack at 5000 K, held it at 3200 K for 4.5 ps, cooled it to 1400 K in 9 ps and then to 100 K, and relaxed it. r²SCAN at 500 eV (PAW, Γ point, dipole correction) then relaxed it for up to 12 steps, towards 0.12 eV/Å. Atoms tagged 0 stayed where the potentials put them, and those tagged 2 moved as one body. The undoped stacks' and crystalline oxides' values were calculated beforehand in the DFT code, with the same PAW files. A threshold shift is the vacuum step of a blank, which is the same stack with a layer of HfO₂, less this stack's.", "check_against_measurements": "This method missed its check: for six elements, differences between mean shifts were 0.32 V off, where 0.25 was allowed and predicting no change gives 0.44. That supports a large change's direction, and not its size. The other quantities are unchecked. No measured shift was compared for In. No measured shift was compared for Li.", "limits": "There is no silicon channel, gate metal or fixed charge, and the layer was put at the interface by hand. The potentials have no explicit long-range electrostatics. PET-MAD's energies favour large dipoles more than r²SCAN's do, so it probably exaggerates differences between layers. The slab's free faces can set its gap. The melt's height is fixed by an assumed volume for each oxide, which the added thickness mostly repeats.", "note": "This is one small glass. Its step scatters from glass to glass by 0.6 to 1.2 V, depending on the layer, so only the mean of many is a prediction. A state's shares are as the DFT code divides it among the atoms, and another division would give other shares.", "zero_of_the_shifts": "The blank only adds HfO₂ to HfO₂, which should shift nothing, yet its vacuum step lies 0.26 ± 0.05 V from that of the stack with no layer, for an unknown cause. So the zero of these shifts is unsure by about that much, and those from the blank were mostly more negative than the measured ones.", "threshold_shift_of_all_cells_V": {"mean": -0.662, "standard_error": 0.074, "cells": 127, "mean_from_the_stack_with_no_layer": -0.394}, "r2SCAN": {"vacuum_step_hafnia_less_silica_eV": -2.609, "slab_gap_eV": 2.922, "highest_filled_state_shares": {"Si": 0.02, "O": 0.93, "Hf": 0.01, "In": 0.01, "Li": 0.04}, "lowest_empty_state_shares": {"Si": 0.0, "O": 0.5, "Hf": 0.11, "In": 0.37, "Li": 0.02}, "threshold_shift_V": 1.217, "largest_force_left_eV_per_angstrom": 0.124, "dopants": {"In": {"effective_coordination_number": 4.45, "oxygen_bond_angstrom": 2.105, "share_of_its_oxygens_on_Si": 0.17, "share_of_its_oxygens_on_Hf": 0.78}, "Li": {"effective_coordination_number": 3.46, "oxygen_bond_angstrom": 1.978, "share_of_its_oxygens_on_Si": 0.5, "share_of_its_oxygens_on_Hf": 0.4}}, "Si_O_Si_bridges": 44, "oxygens_on_one_Si": 8, "O_O_bonds": 0}, "structure_from_the_learned_potentials": {"cell_angstrom": [10.5, 10.5, 28.0], "elements": "Si O O O O O O O O O Si Si O Si O O O O O Si O O Si Si Si O O Si O O O O O Si Si Si Si O O O Si O Si O O Si O Si O O O O O O O Si Si O O Si O Si Si O O Si O O O O O Si Hf Hf O Hf Hf O O O Hf O Hf O O O O O O O O O O O Hf Hf O O O O O O O O O O O Hf O O O Hf O Hf Hf O Hf O O Hf O Hf Hf O O Hf O O Hf O O Hf Hf O Hf O O O Hf O Hf O O Hf O O O In Li In O O Li In Li Li O O In O", "tags": "0100100000001111101000011001101000111101010101101010101100100110000111101112121222122222222111221122211212211212121112121222111221112121111212211111111111111111", "positions_angstrom": [[1.001, 0.464, 6.159], [1.318, 9.27, 9.741], [0.733, 9.462, 5.532], [10.414, 1.648, 5.818], [4.136, 9.786, 9.897], [9.079, 9.995, 8.496], [3.467, 5.588, 7.371], [7.79, 6.24, 5.171], [2.524, 7.428, 5.546], [0.857, 7.606, 7.484], [3.625, 1.691, 6.623], [9.263, 5.832, 5.754], [9.006, 4.578, 11.605], [6.043, 7.93, 13.844], [7.459, 1.363, 15.643], [9.745, 7.245, 13.544], [8.219, 6.946, 10.883], [1.061, 4.887, 7.721], [8.363, 2.561, 13.067], [0.24, 6.236, 8.114], [2.949, 3.075, 7.109], [9.174, 3.035, 7.851], [0.988, 7.881, 5.882], [8.953, 5.646, 10.361], [5.062, 2.576, 11.592], [4.939, 6.402, 5.223], [7.831, 2.153, 5.793], [0.997, 1.477, 11.425], [10.371, 6.135, 9.702], [4.55, 7.909, 7.303], [2.924, 4.378, 9.539], [6.599, 3.22, 7.851], [0.977, 0.293, 7.765], [2.572, 4.368, 7.984], [7.96, 3.287, 11.683], [0.158, 10.302, 9.09], [2.99, 8.454, 13.443], [7.268, 9.186, 10.384], [10.41, 6.859, 5.161], [6.141, 7.519, 12.278], [3.802, 6.824, 6.338], [8.059, 2.532, 10.215], [9.294, 2.764, 6.227], [7.977, 4.919, 9.3], [5.089, 1.95, 5.955], [6.799, 7.691, 10.827], [3.713, 3.446, 11.805], [7.906, 3.385, 8.828], [2.379, 0.574, 11.303], [3.947, 0.714, 7.856], [5.149, 1.567, 12.862], [9.305, 6.053, 7.378], [10.433, 0.807, 10.35], [6.349, 5.993, 7.333], [2.888, 8.49, 11.8], [2.405, 4.059, 11.048], [7.565, 9.588, 8.827], [6.233, 4.165, 5.396], [2.24, 7.186, 14.151], [6.339, 5.727, 5.726], [6.504, 0.295, 8.601], [4.936, 0.516, 9.141], [2.67, 9.612, 10.639], [2.498, 0.951, 5.711], [7.126, 8.416, 7.808], [6.422, 2.822, 6.264], [9.533, 4.225, 5.501], [2.382, 9.798, 14.064], [5.796, 7.152, 9.653], [1.829, 5.264, 11.899], [5.016, 1.784, 10.167], [5.906, 7.376, 8.038], [10.487, 0.138, 16.976], [8.569, 2.998, 18.725], [9.027, 1.157, 18.083], [8.772, 7.105, 22.41], [5.326, 8.463, 18.679], [1.769, 8.36, 20.826], [3.766, 7.269, 18.279], [1.772, 0.385, 21.02], [3.521, 9.772, 21.309], [5.271, 8.36, 20.828], [8.915, 2.961, 14.953], [0.024, 5.956, 22.833], [3.521, 3.149, 22.781], [8.772, 5.633, 21.024], [0.021, 8.395, 22.782], [5.27, 3.109, 20.824], [7.017, 3.148, 22.78], [7.021, 8.398, 22.785], [3.523, 0.708, 22.834], [10.267, 1.646, 15.632], [3.791, 2.078, 18.39], [9.781, 6.484, 18.696], [3.522, 4.52, 21.309], [0.021, 9.77, 21.312], [8.715, 4.036, 16.986], [5.187, 4.738, 17.109], [0.022, 3.147, 22.779], [7.02, 0.708, 22.839], [1.772, 3.11, 20.824], [6.344, 3.603, 11.728], [10.475, 3.932, 19.009], [3.522, 5.958, 22.837], [1.948, 9.562, 17.011], [8.77, 8.36, 20.828], [5.273, 0.384, 21.02], [8.648, 8.067, 18.675], [3.997, 1.576, 15.425], [5.27, 5.634, 21.021], [10.414, 4.403, 14.825], [7.021, 9.77, 21.314], [1.332, 1.34, 17.905], [1.773, 7.105, 22.408], [5.256, 3.414, 18.714], [8.87, 6.539, 16.216], [7.207, 0.326, 17.321], [8.77, 0.384, 21.025], [1.732, 4.204, 17.069], [5.272, 1.855, 22.408], [6.291, 6.704, 14.933], [8.771, 1.856, 22.409], [5.271, 7.105, 22.41], [7.02, 5.959, 22.834], [5.382, 9.874, 17.216], [8.924, 8.184, 14.974], [3.513, 9.579, 19.204], [0.022, 0.708, 22.835], [1.772, 1.857, 22.407], [3.466, 4.442, 19.214], [0.023, 9.255, 18.948], [1.907, 8.354, 18.597], [7.02, 4.521, 21.309], [7.091, 9.55, 19.213], [0.022, 4.521, 21.309], [1.432, 6.824, 17.224], [7.066, 4.34, 19.224], [6.817, 7.155, 18.038], [6.975, 5.55, 16.343], [1.774, 5.635, 21.018], [1.908, 2.995, 18.689], [3.517, 8.399, 22.779], [8.77, 3.109, 20.826], [10.404, 5.36, 17.194], [1.268, 2.938, 10.801], [6.65, 1.992, 18.331], [8.594, 9.294, 17.019], [0.721, 5.876, 13.445], [1.613, 8.558, 15.431], [3.25, 5.595, 17.285], [7.232, 8.958, 14.241], [7.0, 3.954, 15.09], [0.672, 0.006, 13.916], [5.792, 2.238, 14.692], [3.533, 0.728, 13.698], [1.112, 2.592, 14.501], [10.417, 9.432, 15.294], [4.543, 8.47, 13.995], [3.503, 0.481, 17.09], [0.65, 1.585, 12.969]]}, "structure_after_r2SCAN": {"cell_angstrom": [10.5, 10.5, 28.0], "elements": "Si O O O O O O O O O Si Si O Si O O O O O Si O O Si Si Si O O Si O O O O O Si Si Si Si O O O Si O Si O O Si O Si O O O O O O O Si Si O O Si O Si Si O O Si O O O O O Si Hf Hf O Hf Hf O O O Hf O Hf O O O O O O O O O O O Hf Hf O O O O O O O O O O O Hf O O O Hf O Hf Hf O Hf O O Hf O Hf Hf O O Hf O O Hf O O Hf Hf O Hf O O O Hf O Hf O O Hf O O O In Li In O O Li In Li Li O O In O", "tags": "0100100000001111101000011001101000111101010101101010101100100110000111101112121222122222222111221122211212211212121112121222111221112121111212211111111111111111", "positions_angstrom": [[1.001, 0.464, 6.159], [1.328, 9.197, 9.669], [0.733, 9.462, 5.532], [10.414, 1.648, 5.818], [4.168, 9.711, 9.844], [9.079, 9.995, 8.496], [3.467, 5.588, 7.371], [7.79, 6.24, 5.171], [2.524, 7.428, 5.546], [0.857, 7.606, 7.484], [3.625, 1.691, 6.623], [9.263, 5.832, 5.754], [8.974, 4.556, 11.585], [5.803, 7.853, 13.741], [7.085, 1.27, 15.431], [9.327, 6.956, 13.517], [8.156, 6.923, 10.904], [1.061, 4.887, 7.721], [8.39, 2.43, 12.905], [0.24, 6.236, 8.114], [2.949, 3.075, 7.109], [9.174, 3.035, 7.851], [0.988, 7.881, 5.882], [8.913, 5.652, 10.347], [5.008, 2.524, 11.544], [4.939, 6.402, 5.223], [7.831, 2.153, 5.793], [1.068, 1.375, 11.371], [10.33, 6.154, 9.702], [4.55, 7.909, 7.303], [2.924, 4.414, 9.54], [6.599, 3.22, 7.851], [0.977, 0.293, 7.765], [2.572, 4.368, 7.984], [7.926, 3.242, 11.609], [0.163, 10.25, 9.066], [2.75, 8.23, 13.311], [7.261, 9.174, 10.38], [10.41, 6.859, 5.161], [5.972, 7.513, 12.18], [3.802, 6.824, 6.338], [8.065, 2.488, 10.169], [9.294, 2.764, 6.227], [7.942, 4.914, 9.304], [5.089, 1.95, 5.955], [6.748, 7.688, 10.796], [3.698, 3.449, 11.788], [7.906, 3.385, 8.828], [2.419, 0.423, 11.29], [3.947, 0.714, 7.856], [5.002, 1.45, 12.752], [9.305, 6.053, 7.378], [10.447, 0.686, 10.384], [6.349, 5.993, 7.333], [2.866, 8.326, 11.674], [2.374, 3.971, 10.997], [7.565, 9.588, 8.827], [6.233, 4.165, 5.396], [1.886, 6.983, 13.894], [6.339, 5.727, 5.726], [6.504, 0.295, 8.601], [4.933, 0.483, 9.117], [2.695, 9.492, 10.552], [2.498, 0.951, 5.711], [7.126, 8.416, 7.808], [6.422, 2.822, 6.264], [9.533, 4.225, 5.501], [2.127, 9.577, 13.92], [5.767, 7.132, 9.632], [1.616, 5.048, 11.867], [4.961, 1.769, 10.112], [5.906, 7.376, 8.038], [10.095, -0.058, 16.723], [8.152, 2.818, 18.392], [8.627, 1.002, 17.795], [8.352, 6.942, 22.029], [4.865, 8.273, 18.333], [1.348, 8.197, 20.445], [3.312, 7.043, 17.98], [1.352, 0.222, 20.639], [3.101, 9.609, 20.928], [4.851, 8.197, 20.447], [8.571, 2.809, 14.808], [-0.396, 5.793, 22.452], [3.101, 2.986, 22.4], [8.351, 5.47, 20.643], [-0.399, 8.232, 22.401], [4.849, 2.946, 20.443], [6.597, 2.985, 22.399], [6.6, 8.235, 22.404], [3.102, 0.546, 22.453], [9.927, 1.51, 15.423], [3.408, 1.85, 18.13], [9.993, 6.636, 18.474], [3.101, 4.358, 20.928], [-0.399, 9.607, 20.931], [8.314, 3.967, 16.746], [4.811, 4.557, 16.727], [-0.398, 2.984, 22.398], [6.6, 0.545, 22.458], [1.352, 2.947, 20.443], [6.316, 3.521, 11.695], [10.093, 3.822, 18.647], [3.102, 5.795, 22.456], [1.452, 9.279, 16.742], [8.35, 8.197, 20.447], [4.853, 0.221, 20.639], [8.324, 7.818, 18.294], [3.489, 1.509, 15.237], [4.85, 5.472, 20.64], [10.021, 4.38, 14.831], [6.601, 9.608, 20.933], [1.008, 1.142, 17.551], [1.353, 6.942, 22.027], [4.83, 3.229, 18.354], [8.546, 6.542, 16.366], [6.789, 0.134, 17.04], [8.35, 0.221, 20.644], [1.42, 3.967, 16.709], [4.852, 1.693, 22.027], [6.32, 6.648, 14.764], [8.351, 1.693, 22.028], [4.85, 6.943, 22.029], [6.599, 5.796, 22.453], [4.964, 9.697, 16.87], [8.492, 8.032, 14.828], [3.062, 9.368, 18.839], [-0.398, 0.545, 22.454], [1.352, 1.694, 22.026], [3.071, 4.272, 18.837], [-0.417, 9.225, 18.662], [1.341, 7.991, 18.251], [6.6, 4.358, 20.928], [6.679, 9.358, 18.848], [-0.398, 4.358, 20.928], [1.14, 6.585, 16.62], [6.64, 4.199, 18.837], [6.402, 6.937, 17.816], [6.687, 5.362, 16.206], [1.354, 5.472, 20.636], [1.557, 2.803, 18.339], [3.097, 8.236, 22.398], [8.35, 2.947, 20.444], [10.144, 5.186, 16.9], [1.373, 2.758, 10.617], [6.257, 1.824, 18.031], [8.211, 9.144, 16.753], [0.345, 5.662, 13.27], [1.15, 8.285, 15.143], [2.919, 5.435, 16.789], [6.87, 9.003, 14.143], [6.638, 3.823, 14.862], [0.424, -0.108, 13.731], [5.338, 2.156, 14.622], [3.013, 0.693, 13.357], [0.98, 2.432, 14.61], [9.996, 9.296, 15.001], [4.246, 8.092, 14.003], [3.03, 0.218, 16.814], [0.829, 1.546, 12.934]]}, "run_times": ["melt and quench of 2 cells with the learned potential PET-MAD, 64 runs (160 atoms): 4,083 to 8,524 s each on 4 vCPUs (AMD EPYC).", "r²SCAN relaxation, 127 runs (160 atoms): 105 to 904 s each on 16 vCPUs (AMD EPYC, Intel Xeon).", "HSE06 single point, 4 runs (160 atoms): 442 to 1,433 s each on 16 vCPUs (AMD EPYC, Intel Xeon)."]}